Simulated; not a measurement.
{"formula": "CaMg3SiN4", "space_group": "I4_1/a", "property": "point defect", "of": {"defect": "Al on Mg's site", "site": ["Mg", "16f", 0.0294, 0.094, 0.5612]}, "method": {"name": "HSE06 supercell at one k-point, with the atoms held where r²SCAN left them after a search in PBEsol, and corrected for its size", "program": "VASP 6.6.1, with our DFT code for the band gap and the permittivities, and pydefect 0.10.1 for the correction"}, "notes": ["Only the nearest neighbours are listed, so longer bonds may be left out.", "The remaining notes are on the crystal's structure and ground state.", "The gap in r²SCAN is typically 20 to 30% too narrow, by our tests."], "caution": "Some of these results are doubtful; see the notes after them.", "values": {"host_band_gap_eV": 3.7, "stable_charges": [1, 0, -1], "transition_levels": [{"charges": "+1/0", "above_valence_band_eV": 3.54, "below_conduction_band_eV": 0.17}, {"charges": "0/-1", "above_valence_band_eV": 3.69, "below_conduction_band_eV": 0.01}]}, "structure": {"origin_choice": 2, "cell": {"a": 11.376, "c": 13.413}, "sites": [["Ca", "16f", 0.2255, 0.0148, 0.4037], ["Mg", "16f", 0.0067, 0.3841, 0.3221], ["Mg", "16f", 0.0155, 0.0886, 0.0605], ["Mg", "16f", 0.0294, 0.094, 0.5612], ["Si", "16f", 0.0399, 0.0693, 0.8032], ["N", "16f", 0.0398, 0.3992, 0.9137], ["N", "16f", 0.0539, 0.4289, 0.699], ["N", "16f", 0.0877, 0.4226, 0.1843], ["N", "16f", 0.0992, 0.42, 0.4537]], "relaxed_in": "r²SCAN", "starting_structure": "a measured one from the Crystallography Open Database"}, "ground_state": {"method": "r²SCAN", "program": "our DFT code", "energy_above_hull_meV_per_atom": 0, "magnetic_order": "none"}, "notes_on_the_results": {"notes": ["Charges from +1 to −1 were calculated, in a supercell of 72 atoms whose images lie 10.5 Å apart. There, at one mean-value k-point, away from Γ, VASP relaxed 13 defect structures with PBEsol, and then, with r²SCAN, the best at each charge that the defect held. A relaxation stops, often at its first step in the second functional, once it is predicted to gain under 4 meV more in the first or 8 meV in the second, and that gain is counted. One that runs out of steps may have up to 50 meV left. The size correction (after Kumagai and Oba) uses a static permittivity of 12.6 to 15.0 by axis. Of three sites it is on the one that is lowest at a charge of +1, by 0.01 and 0.29 eV in PBEsol. Its other charges were started only there, and on another site its levels may differ.", "VASP then ran HSE06 on three of the defect's structures and on the perfect cell, with the atoms held. Those are the states that were stable in r²SCAN or might become so, and the hybrid hasn't tested any other charge. The valence-band top is the perfect cell's highest level, moved by r²SCAN's step from its k-point to the true top, and the gap of 3.7 eV is HSE06's by our DFT code.", "As the Fermi level rises through the gap, the defect's charge goes from +1 to 0, then −1. (+1/0) lies 3.54 eV above the valence-band top and 0.17 eV below the conduction-band bottom. (0/−1) lies 3.69 eV above the valence-band top and 0.01 eV below the conduction-band bottom.", "Counting from the valence-band top, the study from r²SCAN's energies, in the same gap, has (+1/0) at 3.53 eV.", "At a charge of +1, it has 4 N at 1.89 to 1.95 Å, where Mg had 4 N at 2.06 to 2.14 Å. At a charge of 0, with one unpaired electron and 54% of the atoms' spin on four N, it has 4 N at 1.86 to 1.95 Å, where Mg had 4 N at 2.06 to 2.14 Å. At a charge of −1, it has 4 N at 1.85 to 1.95 Å, where Mg had 4 N at 2.06 to 2.14 Å.", "The charge 0 is stable by only 0.07 eV, which is within this method's error, so it may not be stable at all. The level (0/−1) lies so near the conduction-band bottom that the charge −1 may not be stable. HSE06 often makes so wide a gap too narrow, by a few tenths of an eV or, in the widest, by over 2 eV, so levels may lie further from one edge or both than is given, and one just inside the true gap may be missed."], "on_the_method": {"known_error": "Twenty donors' levels were 0.13 eV from measured ones on average, but the eight deeper than 0.1 eV were 0.3 off and the worst 1.2."}}, "run_times": {"this_property": ["Our DFT code, r²SCAN single point (72 atoms, 16 k-points): 9 s on 16 vCPUs (AMD EPYC).", "Our DFT code, HSE06 single point with band energies (72 atoms, 2×2×2 k-mesh, bands at 1 k-point): 2.9 min on 32 vCPUs (AMD EPYC).", "Our DFT code, r²SCAN single point with band energies (72 atoms, 3×3×3 k-mesh, bands at 4 k-points): 15 s on 16 vCPUs (AMD EPYC).", "Our DFT code, r²SCAN DFPT Γ-point phonons, permittivity and Born charges with their ground state (72 atoms, 16 k-points, further k-points of its own for the field's response): 6.1 min on 16 vCPUs (AMD EPYC).", "pydefect, finite-size charge corrections, 15 runs: 2 s each on 4 vCPUs, summing to 30 s.", "Its runs, timed or not, include those on the perfect crystal, and the semilocal search for the defect's structures."]}}